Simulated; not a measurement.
{"material": "amorphous SiO₂/largely crystalline HfO₂ with an oxide layer of 50% B and 50% Sr", "family": "dipole layers between amorphous silica and largely crystalline hafnia", "design": {"dopant": "B", "codopant": "Sr", "share": 50}, "added_cations_1e14_per_cm2": {"B": 3.63, "Sr": 3.63}, "method": "Learned potentials made this structure. NEP89 quenched the two films, and PET-MAD relaxed them, and then, with every mass set to 25 u, melted the middle of the stack at 5000 K, held it at 3200 K for 4.5 ps, cooled it to 1400 K in 9 ps and then to 100 K, and relaxed it. r²SCAN at 500 eV (PAW, Γ point, dipole correction) then relaxed it for up to 12 steps, towards 0.12 eV/Å. Atoms tagged 0 stayed where the potentials put them, and those tagged 2 moved as one body. The undoped stacks' and crystalline oxides' values were calculated beforehand in the DFT code, with the same PAW files. A threshold shift is the vacuum step of a blank, which is the same stack with a layer of HfO₂, less this stack's.", "check_against_measurements": "This method missed its check: for six elements, differences between mean shifts were 0.32 V off, where 0.25 was allowed and predicting no change gives 0.44. That supports a large change's direction, and not its size. The other quantities are unchecked. No measured shift was compared for B. Measured with Sr alone, in other stacks: the most negative of five caps of unknown dose (Kirsch et al., Applied Physics Letters, 2008), whose shifts were 0.25 to 0.6 V in size (Sivasubramani et al., VLSI Symposium 2007).", "limits": "There is no silicon channel, gate metal or fixed charge, and the layer was put at the interface by hand. The potentials have no explicit long-range electrostatics. PET-MAD's energies favour large dipoles more than r²SCAN's do, so it probably exaggerates differences between layers. The slab's free faces can set its gap. The melt's height is fixed by an assumed volume for each oxide, which the added thickness mostly repeats.", "note": "This is one small glass. Its step scatters from glass to glass by 0.6 to 1.2 V, depending on the layer, so only the mean of many is a prediction. A state's shares are as the DFT code divides it among the atoms, and another division would give other shares.", "zero_of_the_shifts": "The blank only adds HfO₂ to HfO₂, which should shift nothing, yet its vacuum step lies 0.26 ± 0.05 V from that of the stack with no layer, for an unknown cause. So the zero of these shifts is unsure by about that much, and those from the blank were mostly more negative than the measured ones.", "threshold_shift_of_all_cells_V": {"mean": -0.779, "standard_error": 0.09, "cells": 127, "mean_from_the_stack_with_no_layer": -0.516}, "r2SCAN": {"vacuum_step_hafnia_less_silica_eV": -1.316, "slab_gap_eV": 3.883, "highest_filled_state_shares": {"Si": 0.03, "O": 0.95, "Hf": 0.01, "B": 0.0, "Sr": 0.01}, "lowest_empty_state_shares": {"Si": 0.0, "O": 0.48, "Hf": 0.51, "B": 0.01, "Sr": 0.0}, "threshold_shift_V": -0.224, "largest_force_left_eV_per_angstrom": 0.119, "dopants": {"B": {"effective_coordination_number": 2.94, "oxygen_bond_angstrom": 1.37, "share_of_its_oxygens_on_Si": 0.58, "share_of_its_oxygens_on_Hf": 0.42}, "Sr": {"effective_coordination_number": 5.58, "oxygen_bond_angstrom": 2.578, "share_of_its_oxygens_on_Si": 0.55, "share_of_its_oxygens_on_Hf": 0.55}}, "Si_O_Si_bridges": 40, "oxygens_on_one_Si": 16, "O_O_bonds": 0}, "structure_from_the_learned_potentials": {"cell_angstrom": [10.5, 10.5, 29.0], "elements": "Si O Si O O O O Si Si Si O Si Si O O O O O Si O O O Si Si O O Si O O Si Si O Si O O O O O Si O O Si O O O O O Si Si O O O O Si Si O O O O O O Si Si O O O O Si O Si O O O Hf Hf O Hf Hf O Hf Hf O O O O O O O O O Hf Hf Hf O O O O O O O Hf Hf Hf Hf O O O O Hf O O O Hf O O Hf O O O O O Hf O O O O O Hf O O O O Hf O Hf Hf Hf Hf O O O O O Hf O O O O B B O B B O O Sr O Sr Sr Sr O O", "tags": "111110010000110110011101010101100001001110000101001011000001110010111011222111211211211111222111121211121212111112122212112122121112111112111221111111111111111111", "positions_angstrom": [[7.062, 7.121, 11.974], [3.074, 5.472, 15.093], [2.837, 4.434, 12.062], [2.382, 0.752, 12.903], [7.18, 0.284, 9.682], [4.228, 0.771, 5.952], [3.615, 0.023, 8.307], [0.048, 5.099, 9.463], [8.544, 1.323, 6.068], [1.654, 8.799, 6.573], [7.317, 7.693, 6.05], [6.32, 3.353, 6.105], [7.666, 5.261, 9.449], [6.844, 3.881, 9.817], [10.498, 6.438, 8.494], [7.636, 6.087, 10.821], [9.067, 4.527, 9.136], [3.289, 8.769, 6.403], [4.272, 9.977, 6.922], [6.986, 6.309, 13.317], [0.371, 1.86, 11.731], [9.061, 8.448, 14.548], [1.027, 1.058, 5.784], [5.643, 3.049, 9.083], [3.034, 5.487, 7.969], [5.117, 1.699, 9.78], [7.544, 6.204, 6.692], [9.49, 10.419, 12.716], [8.376, 9.32, 7.933], [5.708, 0.264, 10.291], [5.963, 0.62, 13.392], [3.107, 3.1, 7.079], [0.102, 6.146, 6.914], [7.594, 2.522, 5.52], [7.888, 10.376, 5.653], [8.318, 2.013, 11.735], [9.104, 5.886, 6.385], [1.35, 9.315, 8.114], [1.962, 1.516, 11.536], [9.67, 0.269, 9.986], [1.439, 4.724, 12.828], [2.081, 4.222, 7.614], [1.308, 1.248, 7.389], [0.946, 4.78, 6.606], [2.177, 1.953, 5.006], [2.819, 2.912, 11.491], [8.712, 1.345, 7.713], [9.484, 1.003, 11.451], [7.343, 9.203, 6.653], [6.665, 4.953, 6.112], [5.544, 0.414, 11.882], [1.139, 9.95, 5.526], [5.073, 9.312, 9.927], [3.797, 5.608, 9.4], [8.544, 0.18, 8.837], [5.803, 9.532, 7.044], [6.145, 2.661, 7.583], [0.892, 7.412, 6.264], [7.179, 6.339, 8.271], [6.597, 2.04, 13.914], [1.182, 3.998, 8.986], [2.058, 4.366, 15.854], [2.012, 0.276, 8.501], [4.918, 3.121, 5.268], [3.033, 5.489, 10.831], [10.025, 1.533, 5.424], [1.994, 0.772, 10.059], [8.468, 9.291, 13.337], [4.539, 4.178, 9.297], [3.613, 2.255, 5.778], [5.579, 7.57, 11.453], [8.019, 8.424, 12.024], [2.05, 9.618, 22.146], [9.056, 7.947, 23.276], [0.317, 5.51, 21.667], [0.549, 6.005, 19.521], [9.036, 2.625, 20.936], [9.895, 1.468, 17.256], [9.066, 4.52, 22.173], [3.874, 2.488, 18.1], [4.398, 5.901, 17.007], [7.307, 6.702, 23.404], [9.473, 7.067, 17.522], [7.23, 0.952, 20.851], [5.555, 1.554, 22.85], [8.294, 4.456, 16.777], [5.683, 8.766, 19.666], [5.322, 5.205, 15.2], [0.37, 10.363, 17.87], [3.016, 9.269, 18.894], [3.798, 0.219, 22.683], [7.299, 0.218, 22.694], [5.554, 7.955, 23.269], [3.524, 1.023, 16.868], [3.797, 3.62, 20.498], [0.781, 5.312, 16.106], [2.711, 9.42, 15.585], [3.809, 9.141, 23.986], [8.28, 1.429, 16.092], [9.057, 1.55, 22.866], [1.458, 10.427, 19.433], [6.31, 1.322, 15.9], [3.981, 9.174, 17.05], [3.817, 5.513, 21.666], [2.794, 7.226, 17.402], [2.056, 1.554, 22.848], [5.724, 5.082, 18.219], [2.046, 7.048, 21.469], [7.199, 3.769, 18.325], [3.795, 1.102, 20.936], [5.611, 1.977, 19.146], [0.517, 8.607, 19.787], [2.085, 2.632, 21.101], [5.567, 4.527, 22.163], [7.176, 6.898, 19.905], [0.296, 0.216, 22.693], [5.548, 7.047, 21.464], [3.807, 6.7, 23.407], [5.719, 2.85, 16.863], [0.302, 9.136, 23.994], [4.132, 4.626, 13.101], [6.691, 10.409, 19.146], [7.296, 9.14, 23.994], [0.279, 3.16, 17.417], [2.066, 4.524, 22.164], [0.307, 6.696, 23.413], [7.191, 3.56, 20.633], [7.322, 5.511, 21.666], [0.306, 3.531, 20.702], [8.322, 9.39, 18.968], [2.2, 1.875, 19.129], [5.556, 9.62, 22.134], [2.481, 0.884, 14.941], [3.044, 4.176, 17.234], [10.001, 5.003, 17.728], [9.208, 7.679, 19.399], [5.451, 2.577, 21.131], [2.053, 7.95, 23.274], [9.563, 4.527, 12.935], [5.251, 7.67, 16.625], [0.334, 0.981, 20.816], [9.06, 7.044, 21.468], [9.05, 9.614, 22.148], [2.168, 7.29, 19.346], [4.531, 7.058, 9.39], [3.735, 6.19, 19.774], [7.069, 10.007, 13.877], [5.88, 10.328, 17.278], [6.084, 7.62, 20.246], [5.062, 7.988, 10.266], [2.106, 2.965, 15.063], [4.237, 5.087, 14.408], [0.15, 4.896, 12.282], [8.63, 2.054, 18.879], [4.797, 0.51, 14.541], [9.777, 2.409, 14.064], [0.16, 5.471, 11.003], [7.466, 6.715, 15.604], [7.137, 3.974, 12.461], [0.49, 8.461, 15.963], [0.551, 0.831, 15.474], [8.681, 4.887, 19.286]]}, "structure_after_r2SCAN": {"cell_angstrom": [10.5, 10.5, 29.0], "elements": "Si O Si O O O O Si Si Si O Si Si O O O O O Si O O O Si Si O O Si O O Si Si O Si O O O O O Si O O Si O O O O O Si Si O O O O Si Si O O O O O O Si Si O O O O Si O Si O O O Hf Hf O Hf Hf O Hf Hf O O O O O O O O O Hf Hf Hf O O O O O O O Hf Hf Hf Hf O O O O Hf O O O Hf O O Hf O O O O O Hf O O O O O Hf O O O O Hf O Hf Hf Hf Hf O O O O O Hf O O O O B B O B B O O Sr O Sr Sr Sr O O", "tags": "111110010000110110011101010101100001001110000101001011000001110010111011222111211211211111222111121211121212111112122212112122121112111112111221111111111111111111", "positions_angstrom": [[7.17, 7.085, 11.91], [3.205, 5.33, 15.026], [2.875, 4.426, 12.02], [2.502, 0.661, 12.785], [7.19, 0.307, 9.676], [4.228, 0.771, 5.952], [3.615, 0.023, 8.307], [0.043, 5.081, 9.442], [8.544, 1.323, 6.068], [1.654, 8.799, 6.573], [7.317, 7.693, 6.05], [6.32, 3.353, 6.105], [7.685, 5.218, 9.415], [6.866, 3.84, 9.811], [10.498, 6.438, 8.494], [7.708, 5.999, 10.801], [9.08, 4.49, 9.066], [3.289, 8.769, 6.403], [4.272, 9.977, 6.922], [7.014, 6.298, 13.26], [0.433, 1.861, 11.755], [9.224, 8.312, 14.457], [1.027, 1.058, 5.784], [5.651, 3.031, 9.083], [3.034, 5.487, 7.969], [5.112, 1.685, 9.773], [7.544, 6.204, 6.692], [9.63, 10.336, 12.655], [8.376, 9.32, 7.933], [5.699, 0.225, 10.216], [6.018, 0.411, 13.294], [3.107, 3.1, 7.079], [0.102, 6.146, 6.914], [7.594, 2.522, 5.52], [7.888, 10.376, 5.653], [8.397, 1.986, 11.817], [9.104, 5.886, 6.385], [1.35, 9.315, 8.114], [2.009, 1.507, 11.506], [9.682, 0.298, 9.974], [1.486, 4.747, 12.802], [2.081, 4.222, 7.614], [1.308, 1.248, 7.389], [0.946, 4.78, 6.606], [2.177, 1.953, 5.006], [2.842, 2.91, 11.454], [8.712, 1.345, 7.713], [9.557, 0.985, 11.47], [7.343, 9.203, 6.653], [6.665, 4.953, 6.112], [5.539, 0.275, 11.805], [1.139, 9.95, 5.526], [5.11, 9.275, 9.797], [3.821, 5.599, 9.38], [8.544, 0.18, 8.837], [5.803, 9.532, 7.044], [6.145, 2.661, 7.583], [0.892, 7.412, 6.264], [7.179, 6.339, 8.271], [6.518, 1.878, 13.828], [1.192, 3.99, 8.984], [2.224, 4.163, 15.734], [2.012, 0.276, 8.501], [4.918, 3.121, 5.268], [3.052, 5.5, 10.807], [10.025, 1.533, 5.424], [1.994, 0.779, 10.038], [8.642, 9.179, 13.254], [4.556, 4.168, 9.282], [3.613, 2.255, 5.778], [5.734, 7.612, 11.356], [8.233, 8.3, 11.934], [2.223, 9.295, 21.913], [9.229, 7.624, 23.043], [0.49, 5.187, 21.435], [0.697, 5.723, 19.308], [9.212, 2.307, 20.698], [10.004, 1.124, 17.018], [9.238, 4.198, 21.94], [4.007, 2.267, 17.968], [4.541, 5.684, 16.967], [7.479, 6.379, 23.171], [9.618, 6.755, 17.332], [7.368, 0.63, 20.634], [5.727, 1.232, 22.617], [8.418, 4.195, 16.584], [5.858, 8.478, 19.468], [5.454, 5.003, 15.108], [0.535, 10.038, 17.605], [3.168, 9.01, 18.71], [3.97, -0.104, 22.45], [7.471, -0.104, 22.462], [5.726, 7.632, 23.036], [3.669, 0.798, 16.709], [3.965, 3.303, 20.227], [0.91, 5.078, 15.95], [2.732, 9.206, 15.434], [3.981, 8.818, 23.753], [8.295, 1.207, 15.99], [9.229, 1.228, 22.633], [1.575, 10.143, 19.177], [6.326, 1.112, 15.772], [4.076, 8.972, 16.846], [3.99, 5.191, 21.433], [2.869, 6.986, 17.204], [2.228, 1.232, 22.615], [5.934, 4.851, 18.105], [2.218, 6.725, 21.236], [7.326, 3.468, 18.119], [3.973, 0.804, 20.709], [5.796, 1.7, 18.918], [0.666, 8.332, 19.608], [2.241, 2.318, 20.883], [5.74, 4.204, 21.93], [7.368, 6.63, 19.691], [0.468, -0.106, 22.46], [5.72, 6.724, 21.231], [3.979, 6.377, 23.174], [5.765, 2.678, 16.696], [0.475, 8.814, 23.762], [4.221, 4.581, 13.0], [6.859, 10.119, 18.915], [7.469, 8.817, 23.762], [0.346, 2.856, 17.163], [2.238, 4.202, 21.932], [0.48, 6.373, 23.18], [7.357, 3.234, 20.429], [7.494, 5.188, 21.433], [0.48, 3.235, 20.461], [8.483, 9.109, 18.71], [2.316, 1.592, 18.92], [5.728, 9.297, 21.901], [2.552, 0.685, 14.813], [3.157, 3.964, 17.134], [10.122, 4.685, 17.576], [9.37, 7.413, 19.186], [5.627, 2.255, 20.914], [2.225, 7.627, 23.042], [9.602, 4.583, 12.972], [5.346, 7.443, 16.504], [0.491, 0.681, 20.598], [9.232, 6.721, 21.235], [9.223, 9.291, 21.916], [2.307, 7.034, 19.15], [4.592, 7.016, 9.362], [3.886, 5.895, 19.5], [7.213, 9.878, 13.729], [5.973, 10.053, 17.099], [6.265, 7.329, 20.03], [5.154, 7.97, 10.185], [2.323, 2.795, 14.91], [4.364, 4.961, 14.326], [0.178, 4.909, 12.276], [8.793, 1.728, 18.706], [4.88, 0.16, 14.446], [9.854, 2.482, 14.088], [0.153, 5.434, 10.983], [7.592, 6.601, 15.525], [7.104, 3.917, 12.48], [0.793, 7.698, 15.621], [0.628, 0.754, 15.275], [8.825, 4.562, 19.121]]}, "run_times": ["melt and quench of 2 cells with the learned potential PET-MAD, 64 runs (162 atoms): 2,868 to 6,389 s each on 4 vCPUs (AMD EPYC).", "r²SCAN relaxation, 128 runs (162 atoms): 114 to 1,656 s each on 16 vCPUs (AMD EPYC, Intel Xeon).", "HSE06 single point, 4 runs (162 atoms): 556 to 766 s each on 16 vCPUs (AMD EPYC, Intel Xeon)."]}